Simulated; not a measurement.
{"formula": "PbSiO3", "space_group": "P2/c", "property": "relaxed structure and ground state", "method": {"name": "rVV10", "program": "VASP 6.6.1", "in_general": "The crystal is relaxed with density functional theory in VASP, a plane-wave PAW code, using rVV10, a nonlocal van der Waals functional, with spin. DFT starts from a learned potential's guess (PET-MAD or PET-OMat) where that lies near the starting structure, and from the starting structure too where the guess goes far. A few collinear magnetic orders are tried wherever a moment survives, and the relaxation keeps the starting symmetry unless such an order lowers it. All this is at 0 K, for perfectly ordered crystals, without zero-point energy, spin–orbit coupling or a Hubbard U. VASP gives the energies, forces and stresses, and our own optimiser moves the atoms and the cell, with the stress corrected for the finite cutoff.", "caveats": ["Spin–orbit coupling, which is left out, may narrow this gap. In our tests on 186 insulators with lead, pooled over methods from PBE and r²SCAN to hybrids and G₀W₀, it took 0.3 eV off the gap in the median, and up to 1.4."]}, "values": {"volume_Å3_per_atom": 15.2, "density_g_per_cm3": 6.19, "formation_energy_eV_per_atom": -2.287, "band_gap_eV": 2.86, "least_direct_gap_eV": 2.89, "magnetic_order": "none"}, "structure": {"cell": {"a": 11.26, "b": 7.097, "c": 13.091, "beta": 119.32}, "sites": [["Pb", "4g", 0.128, 0.4306, 0.1731], ["Pb", "4g", 0.1933, 0.1984, 0.9029], ["Pb", "4g", 0.4425, 0.1156, 0.3519], ["Si", "4g", 0.1371, 0.0925, 0.611], ["Si", "4g", 0.2484, 0.3177, 0.4654], ["Si", "4g", 0.4647, 0.3748, 0.847], ["O", "2a", 0, 0, 0], ["O", "2f", 0.5, 0.729, 0.25], ["O", "4g", 0.0933, 0.2096, 0.696], ["O", "4g", 0.1365, 0.4478, 0.3575], ["O", "4g", 0.1835, 0.2667, 0.552], ["O", "4g", 0.2448, 0.0785, 0.1692], ["O", "4g", 0.2853, 0.1254, 0.4195], ["O", "4g", 0.3652, 0.4442, 0.2902], ["O", "4g", 0.3852, 0.4493, 0.5447], ["O", "4g", 0.4025, 0.2117, 0.8955]], "relaxed_in": "rVV10", "starting_structure": "a measured one from the Crystallography Open Database", "before_relaxation": {"space_group": "P2/c", "cell": {"a": 11.23, "b": 7.08, "c": 12.951, "beta": 119.57}, "sites": [["Pb", "4g", 0.1292, 0.4333, 0.1739], ["Pb", "4g", 0.199, 0.1959, 0.9001], ["Pb", "4g", 0.4373, 0.1143, 0.3469], ["Si", "4g", 0.1378, 0.093, 0.6086], ["Si", "4g", 0.2494, 0.3176, 0.4616], ["Si", "4g", 0.4641, 0.3746, 0.8461], ["O", "2a", 0, 0, 0], ["O", "2f", 0.5, 0.7249, 0.25], ["O", "4g", 0.1005, 0.2065, 0.6964], ["O", "4g", 0.1399, 0.4503, 0.3538], ["O", "4g", 0.1842, 0.2542, 0.5424], ["O", "4g", 0.2501, 0.0735, 0.171], ["O", "4g", 0.289, 0.1272, 0.4159], ["O", "4g", 0.3626, 0.4442, 0.2868], ["O", "4g", 0.3838, 0.4403, 0.5419], ["O", "4g", 0.3999, 0.2125, 0.8929]]}}, "measured": ["Measured at an unlisted temperature: a = 11.230 Å, b = 7.080 Å, c = 12.951 Å and β = 119.57° (Boucher and Peacor, Zeitschrift für Kristallographie 126, 98, 1968; COD 9008141). The relaxed volume is 1.8% larger. In the measured cell, the relaxed fractional coordinates put every atom within 0.16 Å of its measured place."], "notes_on_the_results": {"notes": ["Relaxed PbSiO₃: space group P2/c, 60 atoms in the primitive cell, 15.20 Å³ per atom, 6.19 g/cm³", "Neighbours: Pb1 has 6 O at 2.34 to 2.91 Å [2 more O at 3.49 to 3.56 Å]. Pb2 has 5 O at 2.37 to 2.83 Å [2 more O at 3.23 to 3.32 Å]. Pb3 has 5 O (4 at 2.34 to 2.49 and 1 at 2.97 Å) [1 more O at 3.25 Å]. Si1, Si2 and Si3 have 4 O at 1.62 to 1.68 Å [SiO₄ tetrahedron, angles 102 to 118°]. O1 has 2 Si at 1.65 Å (180° apart). O2 and O9 have 2 Si at 1.66 to 1.68 Å (127 to 128° apart). O3 and O4 have 1 Si at 1.64 to 1.65 Å and 3 Pb at 2.37 to 2.83 Å. O5 has 2 Si at 1.66 and 1.67 Å (145° apart) and 1 Pb at 2.91 Å. O6 has 1 Si at 1.62 Å and 2 Pb at 2.35 and 2.84 Å. O7 and O8 have 1 Si at 1.63 Å and 2 Pb at 2.34 to 2.49 Å. O10 has 1 Si at 1.63 Å and 3 Pb (1 at 2.41, 1 at 2.49 and 1 at 2.97 Å). The shortest Si–Si distance is 2.98 Å, Pb–Si 3.47 Å and Pb–Pb 3.49 Å.", "Formation energy: −2.287 eV per atom, from fcc Pb (space group Fm-3m), Si (space group Fd-3m) and O₂ molecules.", "Magnetism: no moments survive from a start with parallel spins.", "Band gap (rVV10): 2.86 eV, indirect, from a point near k = (0.01, 0.5, −0.44) to the zone-boundary point k = (0, 0.5, 0). At their nearest, the two edges' k-points lie 0.24 Å⁻¹ apart. The least direct gap is 2.89 eV, at a point near k = (0.02, 0.5, −0.14). Spin–orbit coupling, which is left out, may narrow this gap. In our tests on 186 insulators with lead, pooled over methods from PBE and r²SCAN to hybrids and G₀W₀, it took 0.3 eV off the gap in the median, and up to 1.4. Here k is in the reciprocal axes of the conventional cell."]}, "run_times": {"this_calculation": ["The learned potential PET-MAD, first guess at the structure, which DFT may not use (60 atoms): 14 s on 4 vCPUs (Intel Xeon).", "VASP, rVV10 single point, 2 runs (60 atoms): 6.0 min (9 k-points, spin-polarised, light settings) and 12 min (24 k-points) on 32 vCPUs (Intel Xeon).", "The learned potential PET-OMat, finite-difference Hessian to precondition DFT's relaxation (60 atoms): 19 s on 4 vCPUs (AMD EPYC).", "VASP, rVV10 relaxation (60 atoms, 9 k-points, 5 steps): 21 min on 32 vCPUs (AMD EPYC).", "VASP, rVV10 single point with band energies (60 atoms, 12 k-points, bands at 133 k-points): 78 min on 32 vCPUs (Intel Xeon).", "Together these used 62 vCPU-hours."]}}